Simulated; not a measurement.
{"formula": "Cu2PdSnS4", "space_group": "I-42m", "property": "orbital make-up of the electronic states", "method": {"name": "r²SCAN, with Löwdin's projections of the states", "program": "our DFT code", "known_error": "In our tests on 61 crystals, our DFT code and VASP agreed within 0.05 eV on a centre and 1 point on a share nine times in ten, but another choice of orbitals often changes a share by 10 to 60% of itself, and typically moves a centre by 0.1 eV, or by 0.3 for an early metal's d and 0.7 for a metal's p."}, "notes": ["Our DFT code projects the states on free atoms' orbitals, made orthogonal by Löwdin's method, and our own script averages over energy, so counts and shares are approximate.", "The values leave out spin–orbit coupling."], "caution": "The crystal's structure or ground state is in some doubt; see the notes after the results.", "values": {"filled_shells": null, "shares_at_the_fermi_level_percent": null}, "structure": {"cell": {"a": 5.408, "c": 10.856}, "sites": [["Cu", "4d", 0, 0.5, 0.25], ["Pd", "2a", 0, 0, 0], ["Sn", "2b", 0, 0, 0.5], ["S", "8i", 0.2433, 0.2433, 0.1365]], "relaxed_in": "r²SCAN", "starting_structure": "a calculated one from the Alexandria database"}, "ground_state": {"method": "r²SCAN", "program": "our DFT code", "energy_above_hull_meV_per_atom": 120, "magnetic_order": "ferromagnetic", "kind_of_order_is_decided_in_this_method": false}, "notes_on_the_results": {"notes": ["A run for this analysis departs from the ground state's: a moment differs by 0.42 μB. So one of the two isn't converged, or they are in different states. For that reason its figures, which follow, don't count as the crystal's values. Filled states per atom, of the shells that this analysis covers, with their centre, and in brackets their mean energies around the 10% and the 90% mark: Cu 3d, 9.6 electrons at −2.51 eV (−4.47 to −1.21); Pd 4d, 9.0 electrons at −2.48 eV (−4.92 to −0.48); Sn 5s, 1.3 electrons at −8.49 eV (−14.57 to −2.92); Sn 5p, 2.0 electrons at −6.21 eV (−13.93 to −1.43); S 3p, 4.7 electrons at −4.18 eV (−6.20 to −0.85). Energies are from the Fermi level, and states are counted down to −12 eV, or −17 for Sn 5s, Sn 5p and S 3p. A shell may have gaps between its marks, and a little weight in a distant band can pull either one far out.", "A run for this analysis departs from the ground state's: a moment differs by 0.42 μB. So one of the two isn't converged, or they are in different states. For that reason its figures, which follow, don't count as the crystal's values. States at the Fermi level, per eV and per atom of each element: Cu 3d 0.473, Pd 4d 1.671, Sn 5s 0.039, Sn 5p 0.108 and S 3p 0.641. So the states there are 17% Cu 3d, 30% Pd 4d, 1% Sn 5s, 2% Sn 5p, 46% S 3p and 5% in other orbitals. All the states, of both spins, per eV and atom: 0.704 at the Fermi level. Below it they average 0.661 over 0.3 eV and 0.785 over 1.5 eV, and above it 0.630 and 0.210. Within 1.5 eV of the Fermi level, and averaged over about 0.1 eV, that density is highest (1.27) at the lower end of that range. Unaveraged, it is under 0.002, as in a gap or a very light band, from about +0.62 to +0.97 eV.", "The remaining notes are on the crystal's structure and ground state.", "DFT often gives a metal weak moments that the real one lacks, so this one's may not be real."]}, "run_times": {"this_property": ["Our DFT code, r²SCAN single point with density of states, 4 runs (8 atoms, 14×14×14 k-mesh for the density of states, spin-polarised): from 72 s to 3.3 min (both of those: 11×11×11 k-mesh) on 16 vCPUs, summing to 7.5 min."]}}